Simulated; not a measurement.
{"formula": "VRuSb", "space_group": "F-43m", "property": "point defect", "of": {"defect": "V vacancy"}, "method": {"name": "r²SCAN supercell at one k-point, searched from several starting structures in PBEsol, corrected for its size, and set against HSE06's band edges", "program": "VASP 6.6.1, with our DFT code for the band edges and the permittivity, and pydefect 0.10.1 for the correction"}, "caution": "Some of these results are doubtful; see the notes after them.", "structure": {"cell": {"a": 6.007}, "sites": [["V", "4a", 0, 0, 0], ["Ru", "4c", 0.25, 0.25, 0.25], ["Sb", "4b", 0.5, 0.5, 0.5]], "relaxed_in": "r²SCAN", "starting_structure": "a calculated one from the Materials Project"}, "values": {"host_band_gap_eV": 1.16, "stable_charges": null, "transition_levels": [{"charges": "+1/-3", "above_valence_band_eV": null, "below_conduction_band_eV": null}], "formation_energy_with_fermi_level_at_valence_band_top_eV": {"+3": 1.98, "+2": 1.65, "+1": 1.39, "0": 2.13, "-1": 2.8, "-2": 3.39, "-3": 4.0}, "formation_energy_with_fermi_level_in_mid_gap_eV": 1.98, "growth_for_these_energies": {"favours_the_defect": "most", "chemical_potentials_from_elements_at_0_K_eV": {"V": -0.43}, "in_equilibrium_with": ["the phases into which the crystal would decompose, in its place", "solid V₂Ru from OQMD", "solid V₅Ru₃ from Alexandria"]}, "opposite_growth": {"chemical_potentials_from_elements_at_0_K_eV": {"V": -0.34}, "in_equilibrium_with": ["the phases into which the crystal would decompose, in its place", "solid RuSb₂ from the Materials Project", "solid V₂Ru from OQMD", "solid VSb from the Materials Project"], "adds_to_formation_energy_eV": 0.09}, "capture_of_a_carrier": {"charge_before": -3, "captures": "hole", "zero_phonon_line_eV": 0.6, "relaxation_energy_eV": 0.14, "mean_phonon_energy_meV": 18, "huang_rhys_factor": 7.8, "classical_barrier_to_nonradiative_capture_eV": 0.38, "emission_peak_if_radiative_eV": 0.46, "emission_width_at_300_K_eV": 0.21}}, "ground_state": {"method": "r²SCAN", "program": "our DFT code", "energy_above_hull_meV_per_atom": 14, "magnetic_order": "none"}, "notes_on_the_results": {"notes": ["Charges from +3 to −3 were calculated, in a supercell of 48 atoms whose images lie 10.4 Å apart. There, at one mean-value k-point, away from Γ, VASP relaxed 21 defect structures with PBEsol, and then, with r²SCAN, the best at each charge that the defect held. A relaxation stops, often at its first step in the second functional, once it is predicted to gain under 4 meV more in the first or 8 meV in the second, and that gain is counted. One that runs out of steps may have up to 50 meV left. The size correction (after Kumagai and Oba) uses a static permittivity of 49.", "Aligned by the mean electrostatic potential, HSE06's valence-band top lies 0.28 eV below r²SCAN's, and its conduction-band bottom 0.45 eV above r²SCAN's, whose gap is 0.44 eV with the supercell's settings. These values leave out spin–orbit coupling, which narrows the ground state's gap by 0.03 eV. Unless it is said below, a deep level stays put while those edges move, so its depth changes by that edge's shift.", "At a charge of +1, its 4 nearest Ru (at first 2.60 Å away) move about 0.1 Å inwards, and its 6 nearest Sb (at first 3.00 Å away) move about 0.05 Å outwards. At a charge of −3, with two unpaired electrons, its 4 nearest Ru (at first 2.60 Å away) move about 0.2 Å outwards, and its 6 nearest Sb (at first 3.00 Å away) move about 0.05 Å inwards.", "These energies put the crystal 14 meV per atom above its competing phases of other formulas, which is within the functional's error, so it is taken as level with them, which narrows the chemical potentials' range or fixes them.", "At a charge of −3 the defect can capture a hole from the valence-band top, which frees 0.60 eV. The atoms then move, by 2.8 amu^½ Å in mass-weighted distance, and give 0.14 eV to phonons, so the emission peaks at 0.46 eV. By the forces that set off that motion, the phonons' mean energy is 18 meV, and so the Huang–Rhys factor is 7.8. That makes the band 0.12 eV wide at half its height in the cold, and 0.21 eV at 300 K. The two states' parabolas cross 0.38 eV up, which is the classical barrier to capture without light. Any error in HSE06's gap passes into these energies. This capture is at the level (−2/−3), 0.60 eV above the valence-band top and 0.56 eV below the conduction-band bottom. That isn't among the levels above, since the state at a charge of −2 misses being stable by 0.05 eV where it comes nearest. In that state, with three unpaired electrons, its 4 nearest Ru (at first 2.60 Å away) move about 0.1 Å outwards, and its 6 nearest Sb (at first 3.00 Å away) move about 0.05 Å inwards. Stiff modes rule the phonons' mean energy, so the Huang–Rhys factor is a lower bound. In our tests in GaN, this method's emission peaks were 0.15 to 0.9 eV too low.", "The spin isn't settled, since with no unpaired electrons the charge of −3 lies only about 0.06 eV higher than with two. This method has missed carriers that trap themselves on low-spin Co in its oxides, so it may miss one on Ru here, and a level near a band edge may in truth be deeper.", "A separate search, for the crystal's doping limits, found this defect lower, with a formation energy at the valence-band top of 4.83 eV at a charge of −4 and 5.10 eV at −5. So which charges are stable isn't settled, nor is any level or energy that this undercuts.", "These numbers aren't settled, and are only for information. The charges that came out stable are +1 and −3. Counted from the valence-band top, the runs put the level (+1/−3) at 0.65 eV.", "At a charge of +3 and +2, where it isn't stable, the last carriers may be the band's own, which only so small a cell holds near the defect. Each charge's spin was chosen at a k-point that splits degenerate levels, and in PBEsol unless another came close there, so a higher one may be the true one.", "The remaining notes are on the crystal's structure and ground state.", "In r²SCAN, a gap as narrow as this crystal's is often half the real one, or less."], "on_the_method": {"known_error": "This sort of defect wasn't checked systematically, but donors' levels deeper than 0.1 eV were 0.4 eV from measured ones on average, and anion vacancies' 0.6 eV; formation energies were 0.5 eV off for Schottky and Frenkel pairs, nearly all in halides, and a like calculation of neutral oxygen vacancies was 0.8 eV off."}}, "run_times": {"this_property": ["Our DFT code, r²SCAN single point (3 atoms, 6×6×6 k-mesh): 3 s on 4 vCPUs (AMD EPYC).", "Our DFT code, HSE06 single point with band energies (3 atoms, 7×7×7 k-mesh, bands at 7 k-points): 32 s on 16 vCPUs (AMD EPYC).", "Our DFT code, r²SCAN single point with band energies (3 atoms, 7×7×7 k-mesh, bands at 4 k-points): 3 s on 4 vCPUs (AMD EPYC).", "Our DFT code, r²SCAN DFPT Γ-point phonons, permittivity and Born charges with their ground state (3 atoms, 432 k-points, further k-points of its own for the field's response): 19 s on 4 vCPUs (AMD EPYC).", "pydefect, finite-size charge corrections, 29 runs: 2 to 3 s each on 4 vCPUs (AMD EPYC), summing to 67 s.", "Its runs, timed or not, include those on the perfect crystal, and any on an element, but not those behind its hull of competing phases."]}}